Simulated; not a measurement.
{"formula": "Na3AgO2", "space_group": "Ibam", "property": "point defect", "of": {"defect": "Sr on Ag's site"}, "method": {"name": "r²SCAN supercell at one k-point, searched from several starting structures in PBEsol, corrected for its size, and set against HSE06's band edges", "program": "VASP 6.6.1, with our DFT code for the band edges and the permittivity, and pydefect 0.10.1 for the correction"}, "notes": ["Charges from +1 to −1 were calculated, in a supercell of 60 atoms whose images lie 10.2 Å apart. There, at one mean-value k-point, away from Γ, VASP relaxed seven defect structures with PBEsol, and then, with r²SCAN, the best at each charge that the defect held. A relaxation stops, often at its first step in the second functional, once it is predicted to gain under 4 meV more in the first or 8 meV in the second, and that gain is counted. One that runs out of steps may have up to 50 meV left. The size correction (after Kumagai and Oba) uses a static permittivity of 6.8 to 7.1 by axis.", "O₂ is taken as no richer than at 1000 K and 1 bar, and all else is at 0 K.", "Only the nearest neighbours are listed, so longer bonds may be left out.", "The remaining notes are on the crystal's structure and ground state.", "r²SCAN puts Cu's and Ag's filled d levels too high, so such a compound's gap is typically 0.8 to 1.5 eV too narrow, and can close."], "caution": "Some of these results are doubtful; see the notes after them.", "structure": {"cell": {"a": 5.432, "b": 10.843, "c": 5.882}, "sites": [["Na", "4a", 0, 0, 0.25], ["Na", "8g", 0, 0.2604, 0.25], ["Ag", "4d", 0.5, 0, 0], ["O", "8j", 0.2258, 0.1353, 0]], "relaxed_in": "r²SCAN", "starting_structure": "a measured one from the Crystallography Open Database"}, "values": {"host_band_gap_eV": 2.28, "stable_charges": [1, 0], "transition_levels": [{"charges": "+1/0", "above_valence_band_eV": 2.08, "below_conduction_band_eV": 0.2, "kind": "shallow donor"}], "formation_energy_with_fermi_level_at_valence_band_top_eV": {"+1": 1.06, "0": 3.13}, "formation_energy_with_fermi_level_in_mid_gap_eV": 2.2, "growth_for_these_energies": {"favours_the_defect": "most", "chemical_potentials_from_elements_at_0_K_eV": {"Sr": -4.22, "Ag": 0.0}, "in_equilibrium_with": ["elemental Ag", "solid Na₂O from the Materials Project", "solid SrO from the Materials Project"]}}, "ground_state": {"method": "r²SCAN", "program": "our DFT code", "energy_above_hull_meV_per_atom": 0, "magnetic_order": "none"}, "notes_on_the_results": {"notes": ["Aligned by the mean electrostatic potential, HSE06's valence-band top lies 0.53 eV below r²SCAN's, and its conduction-band bottom 0.20 eV above r²SCAN's, whose gap is 1.55 eV with the supercell's settings. Unless it is said below, a deep level stays put while those edges move, so its depth changes by that edge's shift.", "The level (+1/0) is shallow: no deeper state of its electron was found by a search that began in PBEsol, and a hydrogen-like model with a calculated band mass of 0.7 free-electron masses binds it by roughly 0.2 eV.", "At a charge of +1, it has 4 O at 2.32 to 2.80 Å and 3 Na at 2.80 to 2.83 Å, where Ag had 2 O at 2.09 Å and 2 Na at 2.99 Å, and lies 1.0 Å off the site.", "At a charge of −1 the extra electrons spread widely from each of the search's usual starting structures that settled in PBEsol, whose conduction band lies too low. So two distorted starting structures were relaxed again at a k-point where that band lies 0.60 eV higher. None gave a settled structure with those electrons localised in the gap. A DX centre isn't ruled out.", "The remaining notes are on the crystal's structure and ground state.", "Learned potentials relaxed some other structures of this formula and put them higher, and DFT didn't calculate them, so one may still be lower."], "on_the_method": {"known_error": "Twenty donors' levels were 0.15 eV from measured ones on average, but the seven deeper than 0.1 eV were 0.4 off and the worst 1.4; formation energies were 0.5 eV off for Schottky and Frenkel pairs, nearly all in halides, and a like calculation of neutral oxygen vacancies was 0.8 eV off."}}, "run_times": {"this_property": ["Our DFT code, r²SCAN single point (12 atoms, 72 k-points): 8 s on 4 vCPUs (AMD EPYC).", "Our DFT code, HSE06 single point with band energies (12 atoms, 75 k-points, bands at 1 k-point): 37 s on 16 vCPUs (AMD EPYC).", "Our DFT code, r²SCAN single point with band energies (12 atoms, 135 k-points, bands at 4 k-points): 12 s on 4 vCPUs (AMD EPYC).", "Our DFT code, r²SCAN DFPT Γ-point phonons, permittivity and Born charges with their ground state (12 atoms, 96 k-points, further k-points of its own for the field's response): 38 s on 16 vCPUs (AMD EPYC).", "pydefect, finite-size charge corrections, 6 runs: 2 s each on 4 vCPUs (Intel Xeon), summing to 12 s.", "Its runs, timed or not, include those on the perfect crystal, and any on an element, but not those behind its hull of competing phases."]}}